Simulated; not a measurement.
{"fragment": "N2H4", "formula": "H4N2", "covered_by": "CH2CHCHCH2*, 2 in the cell, or 2.0 a nm²", "face": "Ru(0001)", "about": "Part of a network of reactions for the thermal atomic layer deposition of Ru on itself. The slab was cut from the crystal at rev-vdW-DF2's lattice (a = 2.711, c = 4.276 Å), and is 6.4 Å thick, with its lowest 50% of atoms held. In rev-vdW-DF2's tests of this slab with Cl, CO and an adatom, a finer k-mesh than the energies' moved an energy of adsorption by up to 0.01 eV (0.5%), a wider cell (where the site was the same) by 0.01 eV (0.6%), and more held layers by 0.07 eV (3.3%), where the percentages are of those energies' mean size.", "method": "Plane-wave PAW DFT in our DFT code. rev-vdW-DF2 made the structures and vibrations, from starts that learned potentials proposed, and r²SCAN+rVV10, optB88-vdW and RPBE are single points on those structures. optB88-vdW is close kin to rev-vdW-DF2, so their agreement shows little. RPBE has no dispersion, so it binds large fragments too weakly, to the slab and to each other. A star marks what is adsorbed. Energies are electronic, with no zero-point energy unless they say so. PET-MAD ran with D3 dispersion. The slab is Ru64, with its lowest 32 atoms held, in a cell of 1.02 nm² by 22.5 Å, with a dipole correction. Its k-mesh is 2×2 shifted for structures and 3×3 shifted for energies, which are extrapolated from a Gaussian smearing of 0.2 eV. Each energy had a search for lower electronic states. rev-vdW-DF2's also tested for a magnet, and the other methods have spin only where it found one. In a bond or a structure the slab's atoms are marked (s) and the layer's (l), and z is from the slab's highest atom under the layer alone. Atoms count as bonded within 1.22 times the sum of their covalent radii plus 0.1 Å, and hollows of different stacking aren't told apart. Wavenumbers are with the slab held still, so by the reduced mass the stretch of a bond to one of its atoms is too low, by up to about half where that atom is much the lighter. The layer is held still too, so the stretch of a heavy atom's bond to one of its light atoms can be several times too low. The layer's copies are spectators, and whatever the equation names is added to them. Every structure has that same count, which stay whole on the slab but are arranged anew, and its energy is taken against the layer alone, as its own search arranged it, which needn't be the lowest way. What is added can squeeze the spectators into the rest of a small cell, which can cost more than on a wide face at this coverage. Only a metal atom that is added, bare or in a complex, may bond to spectators, and not if one of its ligands is their like. Any other bond to one counts as another species, and so as another step. Whether such a layer would form, or last at a process's temperature, isn't tested here.", "the_layer_alone_in_rev-vdW-DF2": {"copies_by_their_bonds": {"C to 1 Ru (×2); C to 2 Ru; C to 3 Ru": 2}}, "known_errors": ["Against 9 binding energies of H, O and small molecules on Ru, Rh and Ir, derived from measurements, the mean absolute error was 0.33 eV (29% of the mean size) in rev-vdW-DF2, 0.49 (43%) in r²SCAN+rVV10, 0.33 (29%) in optB88-vdW and 0.29 (25%) in RPBE. In rev-vdW-DF2, all of them were too strong. RPBE's error is mostly that of NH₃ and two alkanes, which it binds too weakly or not at all. In rev-vdW-DF2, 7 differences between them of over 0.2 eV (0.61 on average) were 25% off, and 100% had the right sign. So rev-vdW-DF2 missed our pass mark (0.2 eV and 25%, with differences under 50% off and 85% right in sign). Trends between faces are barely tested. No measured case had a halogen, a precursor or a large ligand, or was on Mo or a compound.", "That check is of clean faces. Among spectators only two values were checked, water's binding among O on Ru and CO's barrier to burning among O on Rh (with 0.44 of a layer, against the measured 0.5), and the mean absolute error was 0.18 eV (20% of the mean size) in rev-vdW-DF2, 0.33 (37%) in r²SCAN+rVV10, 0.18 (21%) in optB88-vdW and 0.27 (30%) in RPBE. These are too few for a pass.", "A lower arrangement may exist. A fragment that is no step's reactant has seldom had such a start.", "Of 161 random states and tops on covered faces, a search twice as long from another seed found one lower by over 0.1 eV for 29 (18%), by 1.12 eV at most, and only a higher one for 25. It found one for 1 of the 2 that had none.", "In 14 random cases with no spin in the narrower cells, VASP's r²SCAN+rVV10 gave the saddles' heights over their two ends within 0.008 eV of this program's on average (1.0% of their mean size), and 0.04 eV at worst."], "search": "The learned potential PET-MAD relaxed 72 starts, and then 32 changes to the lowest. Another learned potential relaxed the lowest again. DFT relaxed 5 of the proposed structures.", "reaction": "N2H4(g) → N2H4*", "its_energy_eV": {"covered": {"rev-vdW-DF2": -1.2, "r²SCAN+rVV10": -1.3, "optB88-vdW": -1.2, "RPBE": -0.19, "range": "1.11 eV, 114% of their mean size (0.10 eV without RPBE)", "signs": "agree"}, "clean": {"rev-vdW-DF2": -1.74, "r²SCAN+rVV10": -1.91, "optB88-vdW": -1.68, "RPBE": -0.78}}, "rise_from_the_clean_face_eV": {"rev-vdW-DF2": 0.53, "r²SCAN+rVV10": 0.62, "optB88-vdW": 0.48, "RPBE": 0.6, "range": "0.14 eV, 25% of their mean size (0.14 eV without RPBE)", "signs": "agree"}, "in_rev-vdW-DF2": {"bonded": "N to 1 Ru (×2)", "bonded_on_the_clean_face": "N to 1 Ru (×2)", "bonds_to_the_slab_Å": {"N1–Ru(s)": [2.21], "N4–Ru(s)": [2.2]}, "own_bonds_Å": {"N1–H2": 1.03, "N1–H3": 1.03, "N1–N4": 1.47, "N4–H5": 1.03, "N4–H6": 1.03}, "bader_charge_e": 0.12, "bader_charges_e": {"N1": -0.69, "H2": 0.37, "H3": 0.38, "N4": -0.69, "H5": 0.38, "H6": 0.36}, "work_function_eV": {"the_layer_alone": 3.98, "with_it": 3.22}, "wavenumbers_cm-1": "132 144 177 301 392 475 504 849 1019 1036 1134 1321 1514 1522 3213 3222 3317 3323", "to_the_nearest_spectators_Å": ["H2–H(l) 2.11", "H6–H(l) 2.52"], "structure_Å": "N1 0.00 0.00 2.09; H2 0.73 -0.12 2.81; H3 -0.80 -0.62 2.29; N4 -0.51 1.38 2.09; H5 0.27 2.00 2.33; H6 -1.27 1.48 2.78; Ru(s) 0.45 -0.47 -0.01; Ru(s) -0.88 1.84 -0.03; H(l) 2.55 -1.18 2.62; H(l) -3.57 2.21 2.04"}, "run_times": ["a search for a fragment's layers with the learned potential PET-MAD (124 atoms): 1,649 s on 16 vCPUs (AMD EPYC).", "anneals by molecular dynamics, and relaxations with a learned potential, and not DFT (84 atoms): 85 s on one shared H100.", "relaxations with a learned potential, and not DFT, 2 runs (84 to 90 atoms): 1 s each on one shared H100.", "rev-vdW-DF2 relaxation of a slab in our DFT code, 9 runs (84 to 90 atoms): 66 to 362 s each on 16 vCPUs (AMD EPYC, Intel Xeon).", "rev-vdW-DF2 single point on a slab in our DFT code, with a search for lower electronic states, 4 runs (84 to 90 atoms): 41 to 842 s each on 16 vCPUs (AMD EPYC, Intel Xeon).", "a search for a fragment's poses with the learned potential PET-MAD (70 atoms): 143 s on 16 vCPUs (AMD EPYC).", "a search for a fragment's poses among spectators with the learned potential PET-MAD (90 atoms): 277 s on 16 vCPUs (AMD EPYC).", "r²SCAN+rVV10 single point on a slab in our DFT code, with a search for lower electronic states, 2 runs (84 to 90 atoms): 165 to 284 s each on 16 vCPUs (Intel Xeon).", "optB88-vdW single point on a slab in our DFT code, with a search for lower electronic states, 2 runs (84 to 90 atoms): 76 to 96 s each on 16 vCPUs (AMD EPYC, Intel Xeon).", "RPBE single point on a slab in our DFT code, with a search for lower electronic states, 2 runs (84 to 90 atoms): 71 to 115 s each on 16 vCPUs (Intel Xeon).", "rev-vdW-DF2 force constants of an adsorbate by finite differences in our DFT code (90 atoms): 569 s on 16 vCPUs (Intel Xeon)."]}